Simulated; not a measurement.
{"formula": "La2Cu3GaSn4", "space_group": "P-4m2", "property": "Bader charges", "method": {"name": "r²SCAN, with Bader's analysis of the density", "program": "our DFT code", "known_error": "In our tests on over 100 crystals, our DFT code's and VASP's mean charges of an element differed by 0.01 e in the median, and by about 0.3 e at most, in perchlorates, where our DFT code's match a calculation with all the electrons."}, "notes": ["Sites are numbered by element in the order of the structure's list, and are given only where an element's atoms differ by 0.05 e or more.", "A Bader charge is not an oxidation state: in a salt it's usually smaller, and in an alloy it also counts how the atoms share the space.", "Our own script averages the atoms' charges, and gives any maximum of the density on a bond between two like atoms of a non-metal or metalloid to those atoms.", "Electrons between the atoms, as in an electride, count as an atom's unless the density has a maximum there.", "The values leave out spin–orbit coupling.", "The remaining notes are on the crystal's structure and ground state.", "r²SCAN puts grey tin, the reference for Sn, about 0.1 eV per atom too far below white tin, the metal (against the real difference in Mehl et al., arXiv:2010.07168). So a metal's formation energy can be about 0.1 eV too high for each Sn atom, as our fit to measured intermetallics also finds, with a wide scatter. That changes its energy above the hull only where elemental Sn is a competing phase."], "values": {"mean_charges_e": {"La": 1.5, "Cu": -0.42, "Ga": -0.19, "Sn": -0.39}, "charges_of_unlike_sites_e": {"Cu1": -0.33, "Cu2": -0.46, "Sn1": -0.26, "Sn2": -0.26, "Sn3": -0.51}, "mean_basin_volumes_Å3": {"La": 23.9, "Cu": 17.2, "Ga": 19.4, "Sn": 25.6}}, "structure": {"cell": {"a": 4.518, "c": 10.827}, "sites": [["La", "2g", 0, 0.5, 0.2474], ["Cu", "1a", 0, 0, 0], ["Cu", "2g", 0, 0.5, 0.6302], ["Ga", "1b", 0.5, 0.5, 0], ["Sn", "1c", 0.5, 0.5, 0.5], ["Sn", "1d", 0, 0, 0.5], ["Sn", "2g", 0, 0.5, 0.8633]], "relaxed_in": "r²SCAN", "starting_structure": "a calculated one from the Alexandria database"}, "ground_state": {"method": "r²SCAN", "program": "our DFT code", "energy_above_hull_meV_per_atom": 32, "magnetic_order": "none"}, "run_times": {"this_property": ["Our DFT code, r²SCAN single point with Bader charges (10 atoms, 384 k-points): 51 s on 4 vCPUs (AMD EPYC)."]}}